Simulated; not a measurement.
{"property": "XPS core-level shifts at a defect", "host": "hafnon, HfSiO₄", "formula": "HfSiO4", "space_group": "I4_1/amd", "defect": "Al on a site of Si next to P on a site of Si", "symbol": "Al_Si–P_Si(0)", "charge": 0, "series": ["Core-level shifts of Al in hafnon, HfSiO₄", "Core-level shifts of P in hafnon, HfSiO₄", "Core-level shifts of the host's atoms around a guest on a site of Si next to P on a site of Si in hafnon, HfSiO₄"], "method": "Every value is calculated by DFT, and not measured, in the plane-wave PAW program VASP 6.6.1. The cell has 180 sites, on a lattice from r²SCAN in our DFT code, with one mean-value k-point, a cutoff of 410 eV and the PAW files Al_GW, Hf_sv_GW, O, P_GW and Si_GW. The start is the lowest state of this charge in an earlier search of many sites, shapes and spins, in r²SCAN and HSE06. Its relaxation is in the meta-GGA r²SCAN, as a closed shell. That state's bonds, charges and core levels are used to choose at most three atoms, within 5.5 Å of the defect. On that structure, r²SCAN, the screened hybrid HSE06 and the GGA PBEsol give each one's binding energy as the difference of two total energies (ΔSCF), without and with a whole core hole. Its electron leaves the cell, the valence electrons relax, and the atoms and the other core electrons are held. The hole has no spin, and there is no spin–orbit coupling. Such an energy holds a constant of the PAW file, so only its shift is given, from a reference in the same supercell. Our own code aligns each cell with the perfect one by its far atoms' core levels, and takes out the potential of a charged defect's images, as Kumagai and Oba's point charges (Phys. Rev. B 89, 195205) in the crystal's calculated static permittivity. Bader charges are from critic2, with the smooth valence density summed in the whole density's basins, so they can differ from all-electron ones. The warm-ups start from neutral atoms' density, which in a charged cell draws a harmless warning from VASP's mixer (BRMIX).", "definitions": "A positive shift is to a higher binding energy. It's that between two peaks of one sample, with one Fermi level, in the limit of few defects. A defect that moves the Fermi level also moves all the peaks together, which isn't counted. A charged defect's own potential is counted, with no screening by free carriers or by a nearby defect of the other sign. The initial-state part is from the Kohn–Sham core level in the ground state, and the screening part is the rest, which is negative where the electrons screen the hole better than at the reference. The final state is the one that an SCF with a closed shell reached, and there are no satellites, widths or intensities. Few atoms lie beside a dilute defect, so a shift doesn't show that its peak could be seen. A small v is a vacancy.", "lab_check": "This method missed its lab check, whose mark was a mean miss of 25%. On 36 shifts of a host's atom with one or two known bonds changed, r²SCAN's mean miss was 0.63 eV, or 56% of the measured shifts' mean size (59% in HSE06 and 52% in PBEsol). Of the 34 that were measured at 0.3 eV or more, it gave 33 the right sign and 1 almost no shift, but it gave the smaller shift of Si–H in silicon the wrong sign. All are lines of O, C, Si, Ge or As, so no metal's line was checked, and none was measured at a lone defect in a bulk crystal. They are of the same bond at a surface, at an interface or in a film, where its strain, screening and charge differ. Our shift was too large in 13 of the 14 where our defect was charged (mostly O–H), and too small in 15 of the 22 where it was neutral. On 6 shifts between two forms of a guest, mostly in heavily doped or implanted samples, r²SCAN's mean miss was 2.55 eV (89%), with every sign right. Most of that miss is from two shifts in SiO₂ between forms of opposite charge, which it made about 2.5 times too large.", "known_error": "In our tests in r²SCAN, a cell about twice as large moved 35 shifts at 16 charged defects by a mean 0.02 eV (1.5% of their mean size) and at most 0.08, and 12 shifts at 6 neutral ones by a mean 0.04 eV (6%) and at most 0.15, at a deep defect in silicon. A cutoff of 600 eV with harder PAW files for the light elements moved 20 shifts by a mean 0.01 eV (0.7%). Like atoms' core levels in the perfect cells differ by up to 0.04 eV, and mostly by under 0.01, so a shift of under 0.1 eV means little. Searching 61 defects again, with three times the random moves, found a lower state at 7 of their 183 stable charges (4%).", "notes": ["In our tests on a few gas molecules, the frozen core of this PAW file for Al put two Al 2p shifts a mean 0.15 eV (12%) off all-electron ΔSCF's in PySCF.", "In our tests on a few gas molecules, the frozen core of this PAW file for P made P 2p shifts about 8% larger than all-electron ΔSCF's in PySCF."], "lines": [{"line": "Al 2p", "atom": "Al1", "which": "the defect's own Al", "neighbours_in_r²SCAN": "4 O at 1.72 to 1.73 Å", "Bader_charge_in_r²SCAN_e": 2.46, "against": "the line of Al_Si(-1) in the same crystal", "shift_eV": {"r²SCAN": 0.29, "HSE06": 0.29, "PBEsol": 0.28}, "agreement_between_methods": "The three methods agree on the sign. They span 0.01 eV, or 3% of their mean size.", "parts_in_r²SCAN_eV": {"initial_state": 0.28, "screening": 0.01}, "alignment_and_images_included_in_r²SCAN_eV": 0.27, "reference_sites_in_r²SCAN": [{"neighbours": "4 O at 1.72 Å", "Bader_charge_e": 2.46}]}, {"line": "P 2p", "atom": "P2", "which": "the defect's own P", "neighbours_in_r²SCAN": "4 O at 1.54 to 1.55 Å", "Bader_charge_in_r²SCAN_e": 3.75, "against": "the line of P_Si(+1) in the same crystal", "shift_eV": {"r²SCAN": -0.3, "HSE06": -0.3, "PBEsol": -0.29}, "agreement_between_methods": "The three methods agree on the sign. They span 0.01 eV, or 3% of their mean size.", "parts_in_r²SCAN_eV": {"initial_state": -0.3, "screening": 0.0}, "alignment_and_images_included_in_r²SCAN_eV": -0.29, "reference_sites_in_r²SCAN": [{"neighbours": "4 O at 1.54 Å", "Bader_charge_e": 3.75}]}, {"line": "O 1s", "atom": "O6", "which": "the O whose bonds the defect changes most, or one of several such, which is on or near a site of its own, 1.5 Å from the nearest part of the defect", "neighbours_in_r²SCAN": "1 P at 1.55 Å and 2 Hf at 2.20 to 2.36 Å", "Bader_charge_in_r²SCAN_e": -1.48, "against": "the line of O in the perfect crystal", "shift_eV": {"r²SCAN": 1.14, "HSE06": 1.15, "PBEsol": 1.07}, "agreement_between_methods": "The three methods agree on the sign. They span 0.08 eV, or 7% of their mean size.", "parts_in_r²SCAN_eV": {"initial_state": 0.99, "screening": 0.15}, "alignment_and_images_included_in_r²SCAN_eV": -0.01, "reference_sites_in_r²SCAN": [{"neighbours": "1 Si at 1.62 Å and 2 Hf at 2.12 to 2.26 Å", "Bader_charge_e": -1.48}]}], "structure_in_r²SCAN": {"shape": "One Al lies on a 4-fold site of Si, with 4 O at 1.72 to 1.73 Å. One P lies on a 4-fold site of Si, with 4 O at 1.54 to 1.55 Å. Those two atoms are 3.61 Å apart.", "largest_force_eV_per_Å": 0.02, "triplet_above_the_closed_shell_at_this_structure_and_k_point_eV": 6.01, "nearest_and_most_shifted_atoms": {"columns": "atom, x, y and z (Å from the defect's middle), Bader charge (e), and initial-state shift (eV; Al 2p, Hf 4f, O 1s and P 2p) from its own site in the perfect crystal, or for one of the defect's own atoms from its reference", "rows": ["Al1 0.000 1.645 -0.748 +2.46 +0.28", "P2 0.000 -1.645 0.748 +3.75 -0.30", "O3 -1.181 -1.637 -0.241 -1.49 +0.96", "O4 1.180 -1.638 -0.242 -1.49 +0.96", "O5 0.001 -0.485 1.766 -1.48 +0.95", "O6 -0.001 -2.831 1.739 -1.48 +0.99", "O7 -0.002 2.898 -1.931 -1.42 -0.83", "O8 -1.253 1.647 0.439 -1.42 -0.80", "O9 1.253 1.649 0.439 -1.42 -0.80", "O10 0.000 0.368 -1.911 -1.42 -0.76", "Hf11 0.000 1.695 2.207 +2.73 -0.11", "Hf12 0.000 1.655 -3.712 +2.73 -0.25", "Hf13 0.000 -1.637 3.777 +2.74 +0.21", "Hf14 0.001 -1.611 -2.314 +2.72 -0.06", "O15 -0.002 -3.698 -1.812 -1.49 -0.03", "O16 2.057 -1.644 3.311 -1.48 +0.08"]}, "references": {"Al_Si(-1)": "One Al lies on a 4-fold site of Si, with 4 O at 1.72 Å.", "P_Si(+1)": "One P lies on a 4-fold site of Si, with 4 O at 1.54 Å."}, "primitive_cell_Å": ["3.2906 3.2906 2.9854", "-3.2906 -3.2906 2.9854", "3.2906 -3.2906 -2.9854"], "supercell_matrix": [[3, 1, 1], [-1, 0, 2], [-2, -3, -2]], "nearest_image_Å": 13.7}, "run_times": ["r²SCAN relaxation in VASP, with core levels and a triplet's single point, 3 runs (180 atoms): 1,236 to 1,687 s each on 16 vCPUs (AMD EPYC).", "r²SCAN relaxation of the perfect cell in VASP, with core levels (180 atoms): 632 s on 16 vCPUs (AMD EPYC).", "r²SCAN single point in VASP, and its Bader charges in critic2, 4 runs (180 atoms): 285 to 461 s each on 16 vCPUs (AMD EPYC, Intel Xeon).", "r²SCAN single points without a core hole and with each, in VASP, from a semilocal warm-up, 4 runs (180 atoms): 942 to 1,575 s each on 16 vCPUs (AMD EPYC, Intel Xeon).", "HSE06 single point without a core hole, in VASP, from a semilocal warm-up, 4 runs (180 atoms): 1,890 to 2,858 s each on 16 vCPUs (AMD EPYC).", "HSE06 single point with a core hole, in VASP, from a semilocal warm-up, 6 runs (180 atoms): 1,633 to 3,114 s each on 16 vCPUs (AMD EPYC, Intel Xeon).", "PBEsol single points without a core hole and with each, in VASP, from a semilocal warm-up, 4 runs (180 atoms): 428 to 802 s each on 16 vCPUs (AMD EPYC).", "PBEsol single point without a core hole, in VASP, from a semilocal warm-up (180 atoms): 259 s on 16 vCPUs (AMD EPYC)."]}